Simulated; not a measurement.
{"series": "Guests making the same hops into vacancies of amorphous Ta₄N₅: hop 2, between sites of Ta", "what_changes": "the guest", "about": "These values are gathered from the members' own records, and the series may have further members that aren't given here. A pair of members is compared in the methods that have both. The methods disagree on it if two put it in opposite orders, each by more than any stated margin, and it's otherwise too close to tell if one is within that margin. Signs are counted likewise. A percentage is null where the mean size is within the margin. Agreement between methods doesn't show that they're right.", "quantities": [{"quantity": "the energy of putting the guest on that site, against both elements, in eV", "methods_and_checks": ["Plane-wave PAW DFT, on paths that a learned potential proposed, in cells of 100 to 120 atoms that learned potentials quenched. The other methods are single points on them, and PBEsol's and RPBE's are scaled to their own volumes. This sort of host hasn't been checked. In metallic glasses, changes between guests in the main method's mean activation over the host's own atom missed those in measured activation energies of diffusion by 105% of their size. Sites differ, and one guest's barriers in one host scatter by a median 60% of their mean."], "members": [{"member": "Li", "r²SCAN": 0.26, "PBEsol": 0.73}, {"member": "Be", "note": "With no vacancy beside it, the guest slid 1.1 Å off the site.", "r²SCAN": 0.89, "PBEsol": 1.32, "RPBE": 0.77}, {"member": "B", "r²SCAN": 2.52, "PBEsol": 2.66, "RPBE": 2.23}, {"member": "Na", "r²SCAN": 1.07, "PBEsol": 1.61, "RPBE": 1.11}, {"member": "Mg", "r²SCAN": 0.57, "PBEsol": 0.9, "RPBE": 0.54}, {"member": "Si", "RPBE": 1.4}, {"member": "P", "note": "With no vacancy beside it, the guest slid 1.4 Å off the site.", "r²SCAN": 1.16, "PBEsol": 1.53, "RPBE": 1.07}, {"member": "K", "r²SCAN": 2.45, "PBEsol": 2.86, "RPBE": 2.6}, {"member": "Ti", "r²SCAN": -0.95, "PBEsol": -0.83, "RPBE": -0.88}, {"member": "V", "PBEsol": 0.34, "RPBE": 0.2}, {"member": "Cr"}, {"member": "Mn"}, {"member": "Fe"}, {"member": "Co"}, {"member": "Ni"}, {"member": "Cu", "r²SCAN": 1.79, "PBEsol": 2.24, "RPBE": 1.69}, {"member": "Zn", "PBEsol": 2.08, "RPBE": 1.6}, {"member": "Ga", "r²SCAN": 1.14, "PBEsol": 1.6, "RPBE": 1.19}, {"member": "Ge", "r²SCAN": 2.17, "PBEsol": 2.3, "RPBE": 2.01}, {"member": "Y", "r²SCAN": -0.93, "PBEsol": -0.82, "RPBE": -0.89}, {"member": "Zr", "r²SCAN": -1.2, "PBEsol": -1.1, "RPBE": -1.12}, {"member": "Nb", "r²SCAN": -0.24, "PBEsol": -0.14, "RPBE": -0.19}, {"member": "Mo", "r²SCAN": 0.9, "PBEsol": 0.99, "RPBE": 0.88}, {"member": "Ru", "r²SCAN": 1.57, "PBEsol": 1.94, "RPBE": 1.48}, {"member": "Rh", "r²SCAN": 1.3, "PBEsol": 1.79, "RPBE": 1.24}, {"member": "Pd", "r²SCAN": 1.51, "PBEsol": 1.93, "RPBE": 1.4}, {"member": "Ag", "r²SCAN": 2.56, "PBEsol": 2.85, "RPBE": 2.4}, {"member": "In", "r²SCAN": 2.48, "PBEsol": 2.74, "RPBE": 2.47}, {"member": "Sn", "r²SCAN": 2.47, "PBEsol": 2.8, "RPBE": 2.38}, {"member": "Sb", "r²SCAN": 2.93, "PBEsol": 3.08, "RPBE": 2.76}, {"member": "La", "r²SCAN": 0.08, "PBEsol": 0.24, "RPBE": 0.03}, {"member": "Hf", "r²SCAN": -1.0, "PBEsol": -0.9, "RPBE": -0.91}, {"member": "W", "r²SCAN": 1.46, "PBEsol": 1.4, "RPBE": 1.36}, {"member": "Re", "r²SCAN": 2.12, "PBEsol": 2.18, "RPBE": 2.06}, {"member": "Ir", "PBEsol": 2.25, "RPBE": 1.72}, {"member": "Pt", "note": "With no vacancy beside it, the guest slid 1.0 Å off the site.", "r²SCAN": 1.37, "PBEsol": 1.97, "RPBE": 1.3}, {"member": "Au", "r²SCAN": 2.34, "PBEsol": 2.7, "RPBE": 2.19}, {"member": "Bi", "r²SCAN": 3.28, "PBEsol": 3.33, "RPBE": 3.13}]}, {"quantity": "the guest's binding to the vacancy, positive where they attract, in eV", "methods_and_checks": ["Plane-wave PAW DFT, on paths that a learned potential proposed, in cells of 100 to 120 atoms that learned potentials quenched. The other methods are single points on them, and PBEsol's and RPBE's are scaled to their own volumes. This sort of host hasn't been checked. In metallic glasses, changes between guests in the main method's mean activation over the host's own atom missed those in measured activation energies of diffusion by 105% of their size. Sites differ, and one guest's barriers in one host scatter by a median 60% of their mean."], "members": [{"member": "Li", "note": "The guest's places with and without the vacancy are 3.0 Å apart, so the difference between two sites would count as binding."}, {"member": "Be", "note": "Beside the vacancy the guest led to an arrangement that is lower for the host's own atom too, and that gain would count as binding."}, {"member": "B", "note": "Beside the vacancy the guest led to an arrangement that is lower for the host's own atom too, and that gain would count as binding."}, {"member": "Na", "note": "The guest's places with and without the vacancy are 2.3 Å apart, so the difference between two sites would count as binding."}, {"member": "Mg", "note": "The guest's places with and without the vacancy are 3.0 Å apart, so the difference between two sites would count as binding."}, {"member": "Si", "note": "Its record lists a doubt.", "PBEsol": 1.17, "RPBE": 0.99}, {"member": "P", "note": "The guest's places with and without the vacancy are 2.3 Å apart, so the difference between two sites would count as binding."}, {"member": "K", "note": "The guest's places with and without the vacancy are 2.3 Å apart, so the difference between two sites would count as binding."}, {"member": "Ti", "note": "The pair falls from its start with hardly any barrier, so that is no resting place."}, {"member": "V", "r²SCAN": -0.36, "PBEsol": -0.34, "RPBE": -0.31}, {"member": "Cr"}, {"member": "Mn"}, {"member": "Fe"}, {"member": "Co"}, {"member": "Ni"}, {"member": "Cu", "note": "The guest's places with and without the vacancy are 2.0 Å apart, so the difference between two sites would count as binding."}, {"member": "Zn", "note": "The pair falls from its start with hardly any barrier, so that is no resting place."}, {"member": "Ga", "note": "Beside the vacancy the guest led to an arrangement that is lower for the host's own atom too, and that gain would count as binding."}, {"member": "Ge", "note": "The guest's places with and without the vacancy are 1.3 Å apart, so the difference between two sites might count as binding."}, {"member": "Y", "note": "The guest's places with and without the vacancy are 2.6 Å apart, so the difference between two sites would count as binding."}, {"member": "Zr", "r²SCAN": -0.01, "PBEsol": 0.06, "RPBE": 0.01}, {"member": "Nb", "r²SCAN": -0.17, "PBEsol": -0.14, "RPBE": -0.16}, {"member": "Mo", "r²SCAN": -0.42, "PBEsol": -0.37, "RPBE": -0.39}, {"member": "Ru", "note": "The guest's places with and without the vacancy are 1.5 Å apart, so the difference between two sites might count as binding."}, {"member": "Rh", "note": "The guest's places with and without the vacancy are 1.7 Å apart, so the difference between two sites might count as binding."}, {"member": "Pd", "note": "The guest's places with and without the vacancy are 1.4 Å apart, so the difference between two sites might count as binding."}, {"member": "Ag", "note": "The guest's places with and without the vacancy are 1.7 Å apart, so the difference between two sites might count as binding."}, {"member": "In", "note": "The guest's places with and without the vacancy are 1.6 Å apart, so the difference between two sites might count as binding."}, {"member": "Sn", "note": "The guest's places with and without the vacancy are 1.8 Å apart, so the difference between two sites might count as binding."}, {"member": "Sb", "note": "The guest's places with and without the vacancy are 1.9 Å apart, so the difference between two sites would count as binding."}, {"member": "La", "note": "The guest's places with and without the vacancy are 2.2 Å apart, so the difference between two sites would count as binding."}, {"member": "Hf", "r²SCAN": 0.12, "RPBE": 0.14}, {"member": "W", "note": "Its record lists a doubt.", "r²SCAN": -0.23, "PBEsol": -0.15, "RPBE": -0.19}, {"member": "Re", "note": "The guest's places with and without the vacancy are 1.5 Å apart, so the difference between two sites might count as binding."}, {"member": "Ir", "note": "The guest's places with and without the vacancy are 1.3 Å apart, so the difference between two sites might count as binding."}, {"member": "Pt", "note": "The guest's places with and without the vacancy are 1.6 Å apart, so the difference between two sites might count as binding."}, {"member": "Au", "note": "The guest's places with and without the vacancy are 1.4 Å apart, so the difference between two sites might count as binding."}, {"member": "Bi", "note": "The pair falls from its start with hardly any barrier, so that is no resting place."}]}, {"quantity": "the hop's barrier, in eV", "methods_and_checks": ["Plane-wave PAW DFT, on paths that a learned potential proposed, in cells of 100 to 120 atoms that learned potentials quenched. The other methods are single points on them, and PBEsol's and RPBE's are scaled to their own volumes. This sort of host hasn't been checked. In metallic glasses, changes between guests in the main method's mean activation over the host's own atom missed those in measured activation energies of diffusion by 105% of their size. Sites differ, and one guest's barriers in one host scatter by a median 60% of their mean."], "members": [{"member": "Li", "note": "From both sites the guest relaxed to within 1 Å of one place, so it makes no hop between them."}, {"member": "Be", "note": "Its record lists a doubt.", "r²SCAN": 0.05, "PBEsol": -0.03, "RPBE": 0.09}, {"member": "B", "note": "Its record lists a doubt.", "r²SCAN": 0.73, "PBEsol": 0.58, "RPBE": 0.63}, {"member": "Na", "note": "From both sites the guest relaxed to within 1 Å of one place, so it makes no hop between them."}, {"member": "Mg", "note": "From both sites the guest relaxed to within 1 Å of one place, so it makes no hop between them."}, {"member": "Si", "note": "Its record lists a doubt.", "r²SCAN": 0.34, "PBEsol": 0.28, "RPBE": 0.43}, {"member": "P", "note": "Its record lists a doubt.", "r²SCAN": 1.46, "PBEsol": 1.22, "RPBE": 1.3}, {"member": "K", "note": "From both sites the guest relaxed to within 1 Å of one place, so it makes no hop between them."}, {"member": "Ti", "note": "The guest hardly rests at its start, as its path rises by under 0.05 eV, on the band or in the single points."}, {"member": "V", "r²SCAN": 0.16, "PBEsol": 0.17, "RPBE": 0.27}, {"member": "Cr"}, {"member": "Mn"}, {"member": "Fe"}, {"member": "Co"}, {"member": "Ni"}, {"member": "Cu", "note": "The guest hardly rests at its start, as its path rises by under 0.05 eV, on the band or in the single points."}, {"member": "Zn", "note": "The guest hardly rests at its start, as its path rises by under 0.05 eV, on the band or in the single points."}, {"member": "Ga", "r²SCAN": 0.06, "PBEsol": 0.09}, {"member": "Ge", "note": "Its record lists a doubt.", "PBEsol": 0.68, "RPBE": 0.83}, {"member": "Y", "note": "From both sites the guest relaxed to within 1 Å of one place, so it makes no hop between them."}, {"member": "Zr", "r²SCAN": 0.15, "PBEsol": 0.14, "RPBE": 0.22}, {"member": "Nb", "r²SCAN": 0.34, "PBEsol": 0.28, "RPBE": 0.45}, {"member": "Mo", "r²SCAN": 0.51, "PBEsol": 0.53, "RPBE": 0.68}, {"member": "Ru", "note": "Its record lists a doubt.", "r²SCAN": 2.02, "PBEsol": 1.91, "RPBE": 1.87}, {"member": "Rh", "note": "Its record lists a doubt.", "r²SCAN": 1.36, "PBEsol": 1.53, "RPBE": 1.15}, {"member": "Pd", "note": "Its record lists a doubt.", "r²SCAN": 0.67, "PBEsol": 0.74, "RPBE": 0.67}, {"member": "Ag", "note": "From both sites the guest relaxed to within 1 Å of one place, so it makes no hop between them."}, {"member": "In", "note": "The guest hardly rests at its start, as its path rises by under 0.05 eV, on the band or in the single points."}, {"member": "Sn", "note": "Its record lists a doubt.", "r²SCAN": 0.68, "PBEsol": 0.44, "RPBE": 0.63}, {"member": "Sb", "note": "Its record lists a doubt.", "r²SCAN": 0.76, "PBEsol": 0.42, "RPBE": 0.5}, {"member": "La", "note": "From both sites the guest relaxed to within 1 Å of one place, so it makes no hop between them."}, {"member": "Hf", "r²SCAN": 0.29, "PBEsol": 0.3, "RPBE": 0.3}, {"member": "Ta", "r²SCAN": 0.24, "PBEsol": 0.23, "RPBE": 0.36}, {"member": "W", "note": "Its record lists a doubt.", "r²SCAN": 0.38, "PBEsol": 0.41, "RPBE": 0.5}, {"member": "Re", "note": "Its record lists a doubt.", "r²SCAN": 1.74, "PBEsol": 1.52, "RPBE": 1.73}, {"member": "Ir", "r²SCAN": 1.62, "PBEsol": 1.33, "RPBE": 1.45}, {"member": "Pt", "r²SCAN": 1.64, "PBEsol": 1.39, "RPBE": 1.46}, {"member": "Au", "note": "From both sites the guest relaxed to within 1 Å of one place, so it makes no hop between them."}, {"member": "Bi", "note": "The guest hardly rests at its start, as its path rises by under 0.05 eV, on the band or in the single points."}]}, {"quantity": "the energy of forming the vacancy beside the guest and making the hop, over that for the host's own atom, in eV", "methods_and_checks": ["Plane-wave PAW DFT, on paths that a learned potential proposed, in cells of 100 to 120 atoms that learned potentials quenched. The other methods are single points on them, and PBEsol's and RPBE's are scaled to their own volumes. This sort of host hasn't been checked. In metallic glasses, changes between guests in the main method's mean activation over the host's own atom missed those in measured activation energies of diffusion by 105% of their size. Sites differ, and one guest's barriers in one host scatter by a median 60% of their mean."], "members": [{"member": "Li", "note": "From both sites the guest relaxed to within 1 Å of one place, so it makes no hop between them."}, {"member": "Be", "note": "Beside the vacancy the guest led to an arrangement that is lower for the host's own atom too, and that gain would count as binding."}, {"member": "B", "note": "Beside the vacancy the guest led to an arrangement that is lower for the host's own atom too, and that gain would count as binding."}, {"member": "Na", "note": "From both sites the guest relaxed to within 1 Å of one place, so it makes no hop between them."}, {"member": "Mg", "note": "From both sites the guest relaxed to within 1 Å of one place, so it makes no hop between them."}, {"member": "Si", "note": "Its record lists a doubt.", "PBEsol": -1.11}, {"member": "P", "note": "The guest's places with and without the vacancy are 2.3 Å apart, so the difference between two sites would count as binding."}, {"member": "K", "note": "From both sites the guest relaxed to within 1 Å of one place, so it makes no hop between them."}, {"member": "Ti", "note": "The guest hardly rests at its start, as its path rises by under 0.05 eV, on the band or in the single points."}, {"member": "V", "r²SCAN": 0.28, "PBEsol": 0.28, "RPBE": 0.23}, {"member": "Cr"}, {"member": "Mn"}, {"member": "Fe"}, {"member": "Co"}, {"member": "Ni"}, {"member": "Cu", "note": "The guest hardly rests at its start, as its path rises by under 0.05 eV, on the band or in the single points."}, {"member": "Zn", "note": "The guest hardly rests at its start, as its path rises by under 0.05 eV, on the band or in the single points."}, {"member": "Ga", "note": "Beside the vacancy the guest led to an arrangement that is lower for the host's own atom too, and that gain would count as binding."}, {"member": "Ge", "note": "The guest's places with and without the vacancy are 1.3 Å apart, so the difference between two sites might count as binding."}, {"member": "Y", "note": "From both sites the guest relaxed to within 1 Å of one place, so it makes no hop between them."}, {"member": "Zr", "r²SCAN": -0.08, "PBEsol": -0.14, "RPBE": -0.15}, {"member": "Nb", "r²SCAN": 0.28, "PBEsol": 0.19, "RPBE": 0.25}, {"member": "Mo", "r²SCAN": 0.7, "PBEsol": 0.67, "RPBE": 0.71}, {"member": "Ru", "note": "The guest's places with and without the vacancy are 1.5 Å apart, so the difference between two sites might count as binding."}, {"member": "Rh", "note": "The guest's places with and without the vacancy are 1.7 Å apart, so the difference between two sites might count as binding."}, {"member": "Pd", "note": "The guest's places with and without the vacancy are 1.4 Å apart, so the difference between two sites might count as binding."}, {"member": "Ag", "note": "From both sites the guest relaxed to within 1 Å of one place, so it makes no hop between them."}, {"member": "In", "note": "The guest hardly rests at its start, as its path rises by under 0.05 eV, on the band or in the single points."}, {"member": "Sn", "note": "The guest's places with and without the vacancy are 1.8 Å apart, so the difference between two sites might count as binding."}, {"member": "Sb", "note": "The guest's places with and without the vacancy are 1.9 Å apart, so the difference between two sites would count as binding."}, {"member": "La", "note": "From both sites the guest relaxed to within 1 Å of one place, so it makes no hop between them."}, {"member": "Hf", "r²SCAN": -0.07, "PBEsol": -0.1, "RPBE": -0.2}, {"member": "W", "note": "Its record lists a doubt.", "r²SCAN": 0.38, "PBEsol": 0.33, "RPBE": 0.33}, {"member": "Re", "note": "The guest's places with and without the vacancy are 1.5 Å apart, so the difference between two sites might count as binding."}, {"member": "Ir", "note": "The guest's places with and without the vacancy are 1.3 Å apart, so the difference between two sites might count as binding."}, {"member": "Pt", "note": "The guest's places with and without the vacancy are 1.6 Å apart, so the difference between two sites might count as binding."}, {"member": "Au", "note": "From both sites the guest relaxed to within 1 Å of one place, so it makes no hop between them."}, {"member": "Bi", "note": "The guest hardly rests at its start, as its path rises by under 0.05 eV, on the band or in the single points."}]}]}